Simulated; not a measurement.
{"formula": "BaCaV2O7", "space_group": "Pnma", "property": "electric field gradients and quadrupole couplings", "method": {"name": "r²SCAN", "program": "dft", "known_error": "In our tests on 74 crystals, 83 quadrupole couplings of various elements lay typically 10% from the measured ones, and within 25% four times in five, though small ones can be far off."}, "notes": ["The gradients are for atoms at rest. Vzz is the tensor's principal value of largest size. A coupling is the size of eQVzz/h, for the isotope's tabulated quadrupole moment Q (Stone, IAEA, INDC(NDS)-0833, 2021). A site's number counts its element's sites in the structure's order.", "The remaining notes are on the crystal's structure and ground state.", "In our tests on thirteen oxides of pentavalent V, the gap in r²SCAN was from 13% narrower than the measured one to 30% wider, and more often wider."], "caution": "Some of these results are doubtful; see the notes after them.", "values": {"sites": {"Ba": {"Vzz_1e21_V_per_m2": 8.8, "asymmetry": 0.7, "isotope": "137Ba", "quadrupole_coupling_size_MHz": 50.2, "highest_NQR_line_MHz": 27.1}, "Ca": {"Vzz_1e21_V_per_m2": 4.19, "asymmetry": 0.51, "isotope": "43Ca", "quadrupole_coupling_size_MHz": 4.14, "highest_NQR_line_MHz": 0.862}, "V1": {"Vzz_1e21_V_per_m2": -2.36, "asymmetry": 0.51, "Vzz_axis": "towards a neighbouring O", "isotope": "51V", "quadrupole_coupling_size_MHz": 2.96, "highest_NQR_line_MHz": 0.618}, "V2": {"Vzz_1e21_V_per_m2": -3.43, "asymmetry": 0.64, "Vzz_axis": "towards a neighbouring O", "isotope": "51V", "quadrupole_coupling_size_MHz": 4.32, "highest_NQR_line_MHz": 0.886}, "O1": {"Vzz_1e21_V_per_m2": 3.03, "asymmetry": 0.29, "isotope": "17O", "quadrupole_coupling_size_MHz": 1.87, "highest_NQR_line_MHz": 0.553}, "O2": {"Vzz_1e21_V_per_m2": 1.29, "asymmetry": 0.95, "isotope": "17O", "quadrupole_coupling_size_MHz": 0.801, "highest_NQR_line_MHz": 0.213}, "O3": {"Vzz_1e21_V_per_m2": 1.07, "asymmetry": 0.74, "isotope": "17O", "quadrupole_coupling_size_MHz": 0.663, "highest_NQR_line_MHz": 0.183}, "O4": {"Vzz_1e21_V_per_m2": -2.07, "asymmetry": 0.71, "isotope": "17O", "quadrupole_coupling_size_MHz": 1.28, "highest_NQR_line_MHz": 0.356}, "O5": {"Vzz_1e21_V_per_m2": -1.86, "asymmetry": 0.65, "isotope": "17O", "quadrupole_coupling_size_MHz": 1.15, "highest_NQR_line_MHz": 0.323}}}, "structure": {"cell": {"a": 15.481, "b": 5.786, "c": 7.418}, "sites": [["Ba", "4c", 0.2131, 0.25, 0.1376], ["Ca", "4c", 0.4463, 0.25, 0.3854], ["V", "4c", 0.1436, 0.25, 0.6615], ["V", "4c", 0.441, 0.25, 0.8051], ["O", "4c", 0.0369, 0.25, 0.559], ["O", "4c", 0.2237, 0.25, 0.5135], ["O", "4c", 0.3522, 0.25, 0.9261], ["O", "8d", 0.0587, 0.5197, 0.1596], ["O", "8d", 0.1545, 0.0164, 0.7969]], "relaxed_in": "r²SCAN", "starting_structure": "a calculated one from the Materials Project"}, "ground_state": {"method": "r²SCAN", "program": "dft", "energy_above_hull_meV_per_atom": 0, "magnetic_order": "none"}, "notes_on_the_results": {"notes": ["By Löwdin's projections, V1's d orbitals hold 3.30 electrons, and dxy + dx²−y² − (dxz + dyz)/2 − dz² is −0.12, with z along the axis of Vzz; V2's d orbitals hold 3.29 electrons, and dxy + dx²−y² − (dxz + dyz)/2 − dz² is −0.17, with z along the axis of Vzz. These counts move charge from anions to cations, so they compare only between sites with like neighbours, and to about 0.03 electron. A positive imbalance makes Vzz more positive, but uneven p orbitals, which aren't counted, often outweigh it.", "Where the asymmetry is near 1, Vzz's sign and axis say little."]}, "run_times": {"this_property": ["r²SCAN single point with electric field gradients (44 atoms, 60 k-points): 19 s on 16 vCPUs (AMD EPYC).", "r²SCAN single point (44 atoms, 60 k-points): 28 s on 16 vCPUs (AMD EPYC).", "Together these used 13 vCPU-minutes."]}}